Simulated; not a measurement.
{"formula": "NaMnFeS3", "space_group": "P2_1/m", "property": "orbital make-up of the electronic states", "method": {"name": "r²SCAN, with Löwdin's projections of the states", "program": "our DFT code", "known_error": "In our tests on 61 crystals, our DFT code and VASP agreed within 0.05 eV on a centre and 1 point on a share nine times in ten, but another choice of orbitals often changes a share by 10 to 60% of itself, and typically moves a centre by 0.1 eV, or by 0.3 for an early metal's d and 0.7 for a metal's p."}, "notes": ["Our DFT code projects the states on free atoms' orbitals, made orthogonal by Löwdin's method, and our own script averages over energy, so counts and shares are approximate.", "A shell's centre is the mean energy of the middle 80% of its filled states, over all its element's atoms, and its marks are the means around their 10% and 90% points. Its count includes its share of the bonds, so a formally empty shell has one too.", "Energies are from the Fermi level, and states are counted down to −12 eV, or −17 for S 3p. A shell may have gaps between its marks, so its centre is a mean and needn't be a level. Weight in a distant band can pull a mark far out, and the centre too.", "Densities of states are of both spins, and are converged to about 5%, except beside narrow peaks and in dips. Those at the Fermi level are averaged over about 0.1 eV, so beside a steep edge they take in its tail.", "The rest of the states lies in shells that aren't named, such as most elements' outer s, or in no orbital, as between the atoms. Most metals' empty p shells aren't projected on, so their neighbours' counts and shares take in part of that weight.", "The remaining notes are on the crystal's structure and ground state.", "Without a U, r²SCAN can turn an insulating sulfide or selenide with moments into a metal, as r²SCAN did GaV₄S₈ in our tests, though most such metals had no gap in HSE06 either.", "r²SCAN can give a metal moments that are too large, or that the real one lacks, and can choose the wrong order."], "caution": "The crystal's structure or ground state is in some doubt; see the notes after the results.", "structure": {"cell": {"a": 7.727, "b": 3.554, "c": 9.174, "beta": 103.15}, "sites": [["Na", "2e", 0.1815, 0.25, 0.1975], ["Mn", "2e", 0.644, 0.25, 0.1198], ["Fe", "2e", 0.0933, 0.25, 0.5981], ["S", "2e", 0.126, 0.25, 0.8504], ["S", "2e", 0.5524, 0.25, 0.843], ["S", "2e", 0.7902, 0.25, 0.4973]], "relaxed_in": "r²SCAN", "starting_structure": "a calculated one from the Alexandria database"}, "values": {"filled_shells": {"Mn 3d": {"electrons_per_atom": 5.3, "centre_eV": -3.3, "lower_mark_eV": -4.7, "upper_mark_eV": -1.4}, "Fe 3d": {"electrons_per_atom": 6.3, "centre_eV": -3.96, "lower_mark_eV": -5.7, "upper_mark_eV": -1.3}, "S 3p": {"electrons_per_atom": 4.9, "centre_eV": -3.49, "lower_mark_eV": -5.5, "upper_mark_eV": -1.4}}, "states_at_the_fermi_level_per_eV_per_atom": 0.2, "mean_states_per_eV_per_atom_in_ranges_from_the_fermi_level": {"−1.5 to 0 eV": 0.34, "−0.3 to 0 eV": 0.22, "0 to 0.3 eV": 0.24, "0 to 1.5 eV": 0.49}, "shares_at_the_fermi_level_percent": {"S 3p": 50, "Mn 3d": 31, "Fe 3d": 14, "the rest": 6}, "states_at_the_fermi_level_per_eV_per_atom_of_its_element": {"Mn 3d": 0.37, "Fe 3d": 0.17, "S 3p": 0.2}}, "ground_state": {"method": "r²SCAN", "program": "our DFT code", "energy_above_hull_meV_per_atom": 40, "magnetic_order": "antiferromagnetic"}, "notes_on_the_results": {"notes": ["Within 1.5 eV of the Fermi level the density of states, per eV and atom and averaged over about 0.1 eV, is highest (0.85) at +1.05 eV. It stays above half of that from +0.58 to +1.38 eV. Within 1.5 eV of the Fermi level it is lowest (0.072) at +0.40 eV.", "The remaining notes are on the crystal's structure and ground state.", "The crystal's relaxation moved far from the starting structure.", "In its magnetic order, a distortion strains the crystal by up to 0.6% and shifts atoms by up to 0.09 Å, which is averaged out in the structure that is given."]}, "run_times": {"this_property": ["Our DFT code, r²SCAN single point with density of states (24 atoms, 120 k-points, 720-point k-mesh for the density of states, spin-polarised): 4.6 min on 16 vCPUs (Intel Xeon)."]}}